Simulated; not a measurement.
{"film": "amorphous Ga–Zn oxide (Ga:Zn = 1:2)", "defect": "one added H", "method": "Plane-wave PAW DFT in VASP 6.6.1, with the potentials In_d, Ga_d_GW, Zn, O and H, at 450 eV, in a periodic amorphous cell of about 72 metal atoms, made self-consistent at the one k-point (¼, ¼, ¼). Each run begins with a rough one in PBEsol, which in a charged cell gives a BRMIX warning, as it starts from neutral atoms. Every run is a single point at a structure that r²SCAN relaxed in our DFT code, in a cell that a learned potential had quenched. A defect's structure is a minimum from a search about one site. It needn't be the lowest there, nor its charge the stable one. The cell has one defect for about 100 O, and a uniform background cancels any charge. Its O are matched to the perfect film's by the least movement, which also names any vacant site, and a distance from the defect is from the nearest of that site and its H. r²SCAN and LAK are meta-GGAs, and HSE06 is a screened hybrid. A quadrupole coupling, as NMR sees it, is C_Q = eQV_zz/h, where V_zz is the largest principal value in size of the electric field gradient at the nucleus, with the atoms at rest and no spin. η is that tensor's asymmetry, from 0 to 1, and near 1 the sign of C_Q means little. Q is 2.85783 for ²H, −25.58 for ¹⁷O, 772 for ¹¹⁵In, 107 for ⁷¹Ga and 122 for ⁶⁷Zn, in mb (Pyykkö, Mol. Phys. 116, 1328, 2018), the last good to 8%. The cores are frozen, so their polarisation is left out. The atoms described are any H, any hydroxyl's O, the nearest metal to any H on metal and, where electrons are trapped, the nearby metal or pair of metals whose spheres gain most s electrons in r²SCAN. Beside an H, those must also match the metals that hold the electrons in our DFT code. If that leaves no O or no metal, the most changed one is added, which is that within 4 Å whose 1s level the defect moves most, up or down. In, Ga and Zn count as bonded to O within 2.65, 2.35 and 2.5 Å, and to H within 2.45, 2.2 and 2.25, and H to O within 1.3.", "film's_making": "The film is modelled by 7 cubic, periodic and stoichiometric cells of 156 atoms, with no surface and no hydrogen of their own. A learned potential cooled each from a melt, at 30 K/ps from 1,900 to 700 K, at no pressure. Most compositions were cooled more slowly, but those like this one then tend to crystallise. 1 more of this film's cells was dropped for beginning to crystallise. r²SCAN relaxed the cells to zero pressure, though a cube keeps a shear stress of about 1 GPa, and aged them: it put a vacancy (neutral, and +2) or a proton at each O, or a hydride beside each metal atom, relaxed, undid that and relaxed again, and kept any form that was over 0.04 eV lower with no O–O or metal–metal bond. A wider search can still find lower ones. A sputtered or ALD film isn't made so, and its structure may differ.", "known_errors": "Against PySCF's r²SCAN with all electrons in 11 small molecules, the gradients at In, Ga and Zn were on average 10 to 12% too small with the usual potentials, and 2 to 4% with semicore ones, which free the next s and p shells. With either they were about 4% too small at O, and 3% too large at H. In four cells of amorphous InGaZnO₄, semicore potentials raised In's by 10%, Ga's by 9% and Zn's by 4%. No value here is corrected for that. In five defects' cells with the usual potentials, a cutoff of 600 eV or four k-points moved an element's in r²SCAN by under 1% on average. No larger cell was tried, and no second code has repeated a film.", "lab_check": "Against seven measured couplings of Zn, Ga and O in crystalline oxides and hydroxides, r²SCAN's median miss was 20%, which misses our bar of 15%, LAK's 20% and HSE06's 18%. r²SCAN's were 20 to 26% too small at three Ga, 43% at the one Zn, and up to 17% too large at three O. With semicore potentials, which we tried afterwards, its median miss was 18%. We found none at In or H, or in a film.", "series": "Quadrupole couplings: added H atoms in amorphous Ga–Zn oxide (Ga:Zn = 1:2)", "cell": {"name": "cell 4, site 152", "atoms_with_no_defect": "Ga24 Zn48 O84", "side_Å": 12.56, "film's_density_g/cm³": 5.14}, "charge": "−1", "hydrogen_is": "H on metal", "atoms_within_4_Å_of_the_defect_or_described_below,_by_their_numbers_in_this_cell,_xyz_in_Å": "H 156: 0.00 0.00 0.00; Ga 22: 1.43 0.54 -0.45; Zn 68: -0.86 -0.95 -1.17; O 110: -0.41 0.54 2.25; O 127: -0.69 -2.42 -0.02; O 129: 0.99 1.78 -1.71; O 83: 2.24 1.23 1.10; Zn 69: -1.80 1.57 1.52; O 152: 2.53 -0.80 -1.16; O 128: -2.41 0.03 -1.82; O 134: 0.13 -0.93 -2.87; Ga 17: 1.23 1.16 2.64; Zn 54: -0.46 -2.88 1.76; Zn 38: 0.48 1.02 -3.41; Zn 43: 1.64 -2.10 -2.44; Zn 26: -1.63 -0.61 3.40; O 103: -3.12 0.18 2.31; O 111: -2.53 2.98 0.41", "about_this_form": ["This form came from a search for H on metal, which usually isn't the lowest at this charge: in r²SCAN a hydroxyl beside a metal–metal bond is often lower.", "The film doesn't go back once this defect is undone, so its changes include a lasting rearrangement."], "nuclei": [{"nucleus": "²H of atom 156", "is": "an H on metal", "neighbours_(and_how_many_O_each_metal_has)": "Ga at 1.59 Å (3 O), Zn at 1.74 Å (3 O); nearest O at 2.35 and 2.52 Å", "C_Q_MHz": {"r²SCAN": 0.073, "LAK": 0.075, "HSE06": 0.074}, "η": {"r²SCAN": 0.41, "LAK": 0.41, "HSE06": 0.41}}, {"nucleus": "¹⁷O of atom 110", "is": "the most changed O within 4 Å", "neighbours_(and_how_many_O_each_metal_has)": "Ga at 1.80 Å (4 O), Zn at 1.88 Å (4 O), Zn at 2.03 Å (5 O)", "from_the_defect_Å": 2.35, "in_the_perfect_film": "Ga at 1.88 Å (4 O), Ga at 1.94 Å (4 O), Zn at 1.94 Å (4 O)", "moved_from_there_Å": 1.15, "in_the_perfect_film_in_r²SCAN": {"C_Q_MHz": 5.36, "η": 0.23}, "C_Q_MHz": {"r²SCAN": 5.0, "LAK": 4.78, "HSE06": 5.11}, "η": {"r²SCAN": 0.64, "LAK": 0.62, "HSE06": 0.67}}, {"nucleus": "⁷¹Ga of atom 22", "is": "the nearest metal to an H on metal", "neighbours": "O at 1.82, 1.88 and 1.88 Å; H at 1.59 Å; nearest metal Zn at 2.82 Å", "from_the_defect_Å": 1.59, "in_the_perfect_film": "O at 1.82, 1.88, 1.89 and 1.94 Å; nearest metal Ga at 2.74 Å", "moved_from_there_Å": 0.32, "in_the_perfect_film_in_r²SCAN": {"C_Q_MHz": 24.6, "η": 0.37}, "C_Q_MHz": {"r²SCAN": 9.5, "LAK": 9.5, "HSE06": 9.8}, "η": {"r²SCAN": 0.35, "LAK": 0.33, "HSE06": 0.39}}], "other_atoms_within_4_Å": {"columns": "the atom (and its neighbours), its distance from the defect in Å, C_Q in MHz in the perfect film in r²SCAN, the same here in r²SCAN, LAK and HSE06, and η here in r²SCAN", "rows": ["Zn 68 (3 O and 1 H, was 3 O) 1.74 53.3 -24.8 -24.8 -25.8 0.65", "O 127 (Zn3) 2.52 5.18 5.32 4.91 5.50 0.81", "O 129 (GaZn2) 2.66 4.85 4.91 4.61 5.09 0.60", "O 83 (Ga2Zn) 2.78 3.84 5.08 4.65 5.33 0.33", "Zn 69 (4 O) 2.83 15.6 -28.7 -28.8 -30.5 0.10", "O 152 (GaZn3) 2.90 -3.44 -2.40 -2.31 -2.50 0.28", "O 128 (Ga2Zn) 3.02 4.97 5.19 4.83 5.40 0.56", "O 134 (Zn4) 3.02 -1.71 -1.90 -1.78 -2.00 0.97", "Ga 17 (4 O) 3.14 -17.9 19.5 19.5 20.3 0.30", "Zn 54 (4 O) 3.40 -23.2 -26.5 -26.7 -28.1 0.76", "Zn 38 (5 O, was 4 O) 3.59 -17.2 -21.2 -21.5 -22.0 0.92", "Zn 43 (4 O) 3.61 -14.4 -12.4 -12.4 -12.9 0.24", "Zn 26 (5 O, was 4 O) 3.82 -21.4 18.1 18.5 18.3 0.37", "O 103 (GaZn3, was GaZn2) 3.88 4.81 -3.82 -3.59 -4.00 0.47", "O 111 (Zn4) 3.93 -1.51 -1.42 -1.48 -1.37 0.61"]}, "run_times": ["r²SCAN ground state, with core levels and field gradients, in VASP, 2 runs (156 to 157 atoms): 492 to 521 s each on 16 vCPUs (Intel Xeon).", "LAK ground state, with core levels and field gradients, in VASP (157 atoms): 639 s on 16 vCPUs (AMD EPYC).", "HSE06 ground state, with core levels and field gradients, in VASP (157 atoms): 3,251 s on 16 vCPUs (AMD EPYC)."]}